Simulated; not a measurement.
{"property": "hyperfine couplings of a paramagnetic defect, as ESR and ENDOR would see them", "host": "monoclinic HfO₂", "formula": "HfO2", "defect": "N on a site of O next to Zr on a site of Hf", "symbol": "N_O–Zr_Hf", "charge": 0, "spin_S": "1/2", "lies_on": "site 2 of O's 2 kinds (3 Hf at a mean 2.08 Å in the crystal)", "method": "Every coupling is calculated by DFT, and not measured, in the plane-wave PAW program VASP 6.6.1 (a patched build), with the tensors as in Szász, Hornos, Marsman and Gali (Phys. Rev. B 88, 075202). Each is under its method's name: the screened hybrid HSE06; DD-PBE0, an unscreened hybrid with a share of 1/ε∞ = 0.22 of exact exchange (with ε∞ from r²SCAN in our DFT code); the meta-GGA r²SCAN; or the GGA PBEsol. With less exact exchange a trapped carrier tends to spread further. The cell has 144 sites, on r²SCAN's lattice from our DFT code, with the Γ point alone, a cutoff of 400 eV and the PAW files Hf_sv, N, O and Zr_sv_GW. The starting structure and the spin came from an earlier search over sites, shapes and spins, in r²SCAN and HSE06 in our DFT code. HSE06 relaxed it at that spin, aiming at forces under 0.05 eV/Å. Each method was then made self-consistent at that one structure and spin, from HSE06's orbitals. The contact term includes VASP's perturbative term for the core's polarisation at N and O, which VASP finds with a GGA's potential in every method. It leaves out the frozen core's polarisation at Hf and Zr. No quadrupole coupling is given for Hf, as the field gradient there depends too much on the PAW file or on spin–orbit coupling. The calculation is scalar-relativistic, with no spin–orbit coupling, and so has no g shift and no orbital term. It has no vibrations either. Nuclear spins, moments and abundances are from EasySpin's table, after Stone (IAEA INDC(NDS)-0658 and 0650).", "lab_check": "For nuclei other than transition-metal guests' own, the method passed its check against 73 measured couplings of 45 centres: HSE06's median error in a coupling's size was 7%, with 65 within 30%. DD-PBE0's was 7%, r²SCAN's 10% and PBEsol's 19%. HSE06's median error in 16 measured quadrupole couplings' sizes was 8%, and 58 of 71 centres had the point group of their source's model. Signs weren't checked, and many of the measured values were read from abstracts or from others' tables. Another 8 measured centres have no finished calculation.", "known_error": "In tests in HSE06 on a few centres, the largest coupling of the atom with the most spin changed by up to 7% in a cell twice as large (5 centres, in SiC, AlN, Si₃N₄ and HfO₂), by up to 3% with a higher cutoff and finer grids (9 centres), and by under 1% when relaxed further (10). In the first two of those tests, weaker couplings changed by up to 11% and 6%. All of those were at the Γ point. For five more centres in smaller cells of InGaZnO₄, In₂O₃ and ZnO, three of them at a mean-value point, the higher cutoff and finer grids changed none by over 4%. In narrower gaps the spin reaches further, and the errors are larger: for Se⁺ in Si, in PBEsol, 512 sites on a mesh changed the nearest Si's coupling by about 20%, and a weaker one by over a factor of two. Each PAW file was tested on a few small radicals or free ions, against all-electron X2C in PySCF in the same functional, with the coupling's operator by our own code. Each isotope below has VASP's error in a for the worst test with s-like spin, and for the worst with pure p or d spin, whose a comes from polarisation alone, where there was such a test. Those errors are percentages of the all-electron HSE06 value, and a positive one lies on the side away from zero. With p or d spin, much of r²SCAN's and PBEsol's difference from HSE06 in a is this error in the core's treatment, so b and the atoms' spins compare the functionals more fairly. The field gradients weren't tested in that way. Quadrupole couplings of B, Zn, Ga, Ge and In may be somewhat off. Searching 61 defects again, with three times the random moves, found a lower state at 7 of their 183 stable charges (4%).", "definitions": "Couplings are for H = S·A·I, with the state's whole spin S, and include the sign of the isotope's magnetic moment. The isotropic part a is the contact term. The axial part b is half of the dipolar principal value of largest size, so an axial tensor has a + 2b along its axis and a − b across it. At g = 2, 28.0 MHz splits a line by 1 mT. Vzz is the electric field gradient's principal value of largest size, and η is |Vxx − Vyy|/|Vzz|. In the methods other than HSE06, b and Vzz are from the principal values whose axes lie nearest to HSE06's. An atom's spin is the net spin, in electrons, of all the space that is nearer to it than to any other atom, so a vacancy's is shared among its neighbours. The parts by angular momentum are those within its PAW sphere, which misses much of a diffuse orbital and can take in some of a neighbour's. Places are in Å from the defect's middle. They and the axes are in the Cartesian frame of the primitive cell below. A small v is a vacancy.", "notes": ["In the search this charge was never the lowest, at any Fermi level in the gap, so it would be seen only out of equilibrium, as after light or irradiation.", "A small a of Zr is rough, and wasn't used in finding the point group. The couplings were calculated with VASP's fine grid doubled. "], "structure_in_HSE06": {"in_words": "One N lies on a 3-fold site of O, with 2 Hf at 2.10 to 2.11 Å, 1 Zr at 2.19 Å and 2 O at 2.59 to 2.62 Å. One Zr lies on a 7-fold site of Hf, with 6 O at 2.04 to 2.25 Å and 1 N at 2.19 Å. Those two atoms are 2.19 Å apart.", "atoms_as_element_x_y_z_spin": ["N 0.38 -0.33 0.97 0.85", "Zr -0.38 0.33 -0.97 -0.01", "O 0.79 -1.19 -1.65 0.03", "O 1.36 1.43 -0.69 0.00", "Hf 2.13 0.80 1.22 0.00", "Hf -0.88 -1.87 1.68 0.01", "O -1.06 1.83 -2.38 0.00", "O -1.99 -0.80 0.03 0.01", "O -1.53 -0.72 -2.60 0.00", "O -1.48 1.87 0.25 0.01", "O 0.89 -2.91 1.93 0.03", "O 0.89 2.25 1.93 0.03", "O -0.12 -1.22 3.59 0.01", "O 2.75 -0.70 2.64 0.00", "O 3.15 -0.78 0.02 0.01"]}, "spin_on_all_atoms_by_element": {"HSE06": {"Hf": 0.01, "N": 0.85, "O": 0.15, "Zr": -0.01}, "DD-PBE0": {"Hf": 0.01, "N": 0.84, "O": 0.16, "Zr": -0.01}, "r²SCAN": {"Hf": 0.0, "N": 0.82, "O": 0.18, "Zr": -0.01}, "PBEsol": {"Hf": 0.01, "N": 0.75, "O": 0.24, "Zr": -0.01}}, "isotopes": {"¹⁴N": {"I": "1", "γ/2π_MHz/T": 3.078, "Q_barn": 0.02044, "natural_abundance_percent": 99.632, "tests_on_radicals": {"with s-like spin": {"all_electron_a_in_HSE06_MHz": 127, "VASP's_error_percent": {"HSE06": 2, "r²SCAN": 13, "PBEsol": 5}}, "with pure p spin": {"all_electron_a_in_HSE06_MHz": 26.2, "VASP's_error_percent": {"HSE06": 6, "r²SCAN": 67, "PBEsol": 22}}, "VASP's_error_in_b_in_HSE06_percent": 3}}, "⁹¹Zr": {"I": "5/2", "γ/2π_MHz/T": -3.975, "Q_barn": -0.176, "natural_abundance_percent": 11.22, "tests_on_radicals": {"with pure d spin": {"all_electron_a_in_HSE06_MHz": 241, "VASP's_error_percent": {"HSE06": 16, "r²SCAN": 58}}, "with s-like spin": {"all_electron_a_in_HSE06_MHz": -255, "VASP's_error_percent": {"HSE06": -12, "r²SCAN": -9, "PBEsol": -10}}, "VASP's_error_in_b_in_HSE06_percent": 0}}, "¹⁷⁷Hf": {"I": "7/2", "γ/2π_MHz/T": 1.728, "Q_barn": 3.37, "natural_abundance_percent": 18.6, "tests_on_radicals": {"with pure d spin": "none", "with s-like spin": {"all_electron_a_in_HSE06_MHz": 511, "VASP's_error_percent": {"HSE06": 10, "r²SCAN": 10, "PBEsol": 12}}, "VASP's_error_in_b_in_HSE06_percent": -7}}, "¹⁷O": {"I": "5/2", "γ/2π_MHz/T": -5.774, "Q_barn": -0.0256, "natural_abundance_percent": 0.038, "tests_on_radicals": {"with s-like spin": {"all_electron_a_in_HSE06_MHz": -275, "VASP's_error_percent": {"HSE06": 3, "r²SCAN": 15, "PBEsol": 6}}, "with pure p spin": {"all_electron_a_in_HSE06_MHz": -58.8, "VASP's_error_percent": {"HSE06": 5, "r²SCAN": 69, "PBEsol": 19}}, "VASP's_error_in_b_in_HSE06_percent": 2}}}, "about_the_shells": "No symmetry was imposed on the runs. The approximate point group has those of the crystal's operations that keep the nearby atoms within 0.07 Å (0.2 Å in a flexible network, if its bonds match), and the main spins and their couplings within 15%, in HSE06 or on a mesh if one was run. Spins and tensors are averaged over it, since the supercell and its k-point often have less symmetry than the defect. Where they split like nuclei by more than that, the group found is too low. A shell is the nuclei of one element that lie about as far from the defect's middle and whose principal values match within about 5% of the largest, by symmetry or by chance. Its values are their mean, and its place, neighbours and axis are those of one of them. Only the defect's own atoms, those with the most spin and the most strongly coupled are given, and none that lies nearly as close to the defect's image in the next cell. The values are for one frozen structure, whose spin can be gathered on fewer atoms than ESR finds. A real centre that hops or tunnels between like distortions shows their average, and one on another of the host's sites may differ.", "approximate_point_group": "C1", "shells": [{"nucleus": "¹⁴N", "count": 1, "role": "the defect's own and the one with the most spin in HSE06", "place_Å": "0.38 -0.33 0.97", "neighbours": "2 Hf at 2.10 to 2.11 Å and 1 Zr at 2.19 Å", "spin_on_each_atom": {"HSE06": 0.847, "DD-PBE0": 0.841, "r²SCAN": 0.825, "PBEsol": 0.753}, "spin_in_its_sphere_in_HSE06": {"s": 0.016, "p": 0.51}, "isotropic_a_MHz": {"HSE06": 16.0, "DD-PBE0": 15.4, "r²SCAN": 40.0, "PBEsol": 12.8}, "core's_part_of_a_in_HSE06_MHz": -36.4, "axial_b_MHz": {"HSE06": 36.1, "DD-PBE0": 36.0, "r²SCAN": 36.0, "PBEsol": 32.1}, "principal_values_in_HSE06_MHz": [88.3, -20.6, -19.7], "axis_of_b_in_HSE06": "-0.56 0.72 0.42", "quadrupole_coupling_eQVzz/h_MHz": {"HSE06": 6.62, "DD-PBE0": 6.61, "r²SCAN": 6.5, "PBEsol": 6.17}, "η_in_HSE06": 0.05}, {"nucleus": "⁹¹Zr", "count": 1, "role": "the defect's own", "place_Å": "-0.38 0.33 -0.97", "from_the_nearest_atom_with_the_most_spin_Å": 2.19, "neighbours": "6 O at 2.04 to 2.25 Å and 1 N at 2.19 Å", "spin_on_each_atom": {"HSE06": -0.007, "DD-PBE0": -0.007, "r²SCAN": -0.009, "PBEsol": -0.006}, "spin_in_its_sphere_in_HSE06": {"s": -0.003, "d": -0.008, "f": 0.001}, "isotropic_a_MHz": {"HSE06": 10.0, "DD-PBE0": 11.2, "r²SCAN": 11.2, "PBEsol": 8.6}, "axial_b_MHz": {"HSE06": 0.57, "DD-PBE0": 0.56, "r²SCAN": 0.59, "PBEsol": 0.41}, "principal_values_in_HSE06_MHz": [11.1, 9.97, 8.88], "quadrupole_coupling_eQVzz/h_MHz": {"HSE06": -30.1, "DD-PBE0": -30.1, "r²SCAN": -30.1, "PBEsol": -29.8}, "η_in_HSE06": 0.64}, {"nucleus": "¹⁷⁷Hf", "count": 1, "place_Å": "2.13 0.80 1.22", "from_the_nearest_atom_with_the_most_spin_Å": 2.1, "neighbours": "6 O at 2.04 to 2.23 Å and 1 N at 2.10 Å", "spin_on_each_atom": {"HSE06": -0.002, "DD-PBE0": -0.002, "r²SCAN": -0.004, "PBEsol": -0.001}, "spin_in_its_sphere_in_HSE06": {"s": -0.001, "d": -0.005}, "isotropic_a_MHz": {"HSE06": -24.0, "DD-PBE0": -23.6, "r²SCAN": -27.1, "PBEsol": -20.5}, "axial_b_MHz": {"HSE06": -0.86, "DD-PBE0": -0.85, "r²SCAN": -0.91, "PBEsol": -0.65}, "principal_values_in_HSE06_MHz": [-25.7, -24.0, -22.3]}, {"nucleus": "¹⁷⁷Hf", "count": 1, "place_Å": "-0.88 -1.87 1.68", "from_the_nearest_atom_with_the_most_spin_Å": 2.11, "neighbours": "6 O at 2.06 to 2.26 Å and 1 N at 2.11 Å", "spin_on_each_atom": {"HSE06": 0.006, "DD-PBE0": 0.006, "r²SCAN": 0.003, "PBEsol": 0.007}, "spin_in_its_sphere_in_HSE06": {"s": -0.001}, "isotropic_a_MHz": {"HSE06": -22.4, "DD-PBE0": -22.0, "r²SCAN": -25.4, "PBEsol": -18.6}, "axial_b_MHz": {"HSE06": 1.65, "DD-PBE0": 1.64, "r²SCAN": 1.55, "PBEsol": 1.44}, "principal_values_in_HSE06_MHz": [-24.6, -23.5, -19.1], "axis_of_b_in_HSE06": "-0.48 0.53 0.69"}, {"nucleus": "¹⁷O", "count": 1, "place_Å": "0.79 -1.19 -1.65", "from_the_nearest_atom_with_the_most_spin_Å": 2.79, "neighbours": "1 Zr at 2.04 Å and 2 Hf at 2.05 to 2.15 Å", "spin_on_each_atom": {"HSE06": 0.032, "DD-PBE0": 0.033, "r²SCAN": 0.036, "PBEsol": 0.045}, "spin_in_its_sphere_in_HSE06": {"s": 0.002, "p": 0.027}, "isotropic_a_MHz": {"HSE06": -11.4, "DD-PBE0": -11.2, "r²SCAN": -13.3, "PBEsol": -9.85}, "core's_part_of_a_in_HSE06_MHz": 4.39, "axial_b_MHz": {"HSE06": -5.46, "DD-PBE0": -5.58, "r²SCAN": -6.21, "PBEsol": -7.16}, "principal_values_in_HSE06_MHz": [-22.3, -6.07, -5.77], "axis_of_b_in_HSE06": "-0.15 -0.07 0.99", "quadrupole_coupling_eQVzz/h_MHz": {"HSE06": 0.86, "DD-PBE0": 0.83, "r²SCAN": 0.72, "PBEsol": 0.71}, "η_in_HSE06": 0.93}, {"nucleus": "¹⁷O", "count": 1, "place_Å": "0.89 2.25 1.93", "from_the_nearest_atom_with_the_most_spin_Å": 2.8, "neighbours": "3 Hf at 2.04 to 2.14 Å", "spin_on_each_atom": {"HSE06": 0.03, "DD-PBE0": 0.031, "r²SCAN": 0.035, "PBEsol": 0.045}, "spin_in_its_sphere_in_HSE06": {"s": 0.001, "p": 0.025}, "isotropic_a_MHz": {"HSE06": -8.78, "DD-PBE0": -8.56, "r²SCAN": -10.8, "PBEsol": -7.06}, "core's_part_of_a_in_HSE06_MHz": 4.18, "axial_b_MHz": {"HSE06": -5.2, "DD-PBE0": -5.34, "r²SCAN": -6.03, "PBEsol": -7.04}, "principal_values_in_HSE06_MHz": [-19.2, -3.7, -3.44], "axis_of_b_in_HSE06": "0.47 0.88 0.06", "quadrupole_coupling_eQVzz/h_MHz": {"HSE06": -0.71, "DD-PBE0": -0.68, "r²SCAN": -0.62, "PBEsol": -0.7}, "η_in_HSE06": 0.56}, {"nucleus": "¹⁷O", "count": 1, "place_Å": "0.89 -2.91 1.93", "from_the_nearest_atom_with_the_most_spin_Å": 2.79, "neighbours": "3 Hf at 2.05 to 2.13 Å", "spin_on_each_atom": {"HSE06": 0.026, "DD-PBE0": 0.028, "r²SCAN": 0.032, "PBEsol": 0.042}, "spin_in_its_sphere_in_HSE06": {"s": 0.001, "p": 0.022}, "isotropic_a_MHz": {"HSE06": -6.96, "DD-PBE0": -6.8, "r²SCAN": -8.95, "PBEsol": -5.74}, "core's_part_of_a_in_HSE06_MHz": 3.62, "axial_b_MHz": {"HSE06": -4.55, "DD-PBE0": -4.69, "r²SCAN": -5.46, "PBEsol": -6.57}, "principal_values_in_HSE06_MHz": [-16.1, -2.51, -2.3], "axis_of_b_in_HSE06": "0.22 0.82 -0.53", "quadrupole_coupling_eQVzz/h_MHz": {"HSE06": -0.6, "DD-PBE0": -0.57, "r²SCAN": -0.45, "PBEsol": -0.46}, "η_in_HSE06": 0.9}, {"nucleus": "¹⁷O", "count": 1, "place_Å": "-1.48 1.87 0.25", "from_the_nearest_atom_with_the_most_spin_Å": 2.97, "neighbours": "3 Hf at 2.14 to 2.26 Å and 1 Zr at 2.25 Å", "spin_on_each_atom": {"HSE06": 0.015, "DD-PBE0": 0.015, "r²SCAN": 0.016, "PBEsol": 0.018}, "spin_in_its_sphere_in_HSE06": {"s": 0.001, "p": 0.011}, "isotropic_a_MHz": {"HSE06": -4.81, "DD-PBE0": -4.71, "r²SCAN": -5.51, "PBEsol": -3.72}, "core's_part_of_a_in_HSE06_MHz": 1.74, "axial_b_MHz": {"HSE06": -2.45, "DD-PBE0": -2.48, "r²SCAN": -2.77, "PBEsol": -2.74}, "principal_values_in_HSE06_MHz": [-9.7, -2.39, -2.34], "axis_of_b_in_HSE06": "-0.58 0.72 -0.40", "quadrupole_coupling_eQVzz/h_MHz": {"HSE06": -0.59, "DD-PBE0": -0.59, "r²SCAN": -0.6, "PBEsol": -0.62}, "η_in_HSE06": 0.43}], "agreement_between_methods": {"about": "Each is against HSE06. The overlap is 1 − Σ|s − s′|/Σ(|s| + |s′|) over all atoms, and is 1 where their spins are the same. The counts and the mean are over the shells above that have a principal value of 5 MHz or more in HSE06, and the mean is of the changes' sizes, in the principal value whose axis lies nearest to that of HSE06's largest. DD-PBE0 has nearly HSE06's share of exact exchange in this host, so their agreement is little test.", "DD-PBE0": {"overlap_of_the_atoms'_spins": 0.99, "shells_with_the_same_sign_of_a": "8 of 8", "same_strongest_shell": true, "mean_change_in_the_largest_principal_value_percent": 2}, "r²SCAN": {"overlap_of_the_atoms'_spins": 0.97, "shells_with_the_same_sign_of_a": "8 of 8", "same_strongest_shell": true, "mean_change_in_the_largest_principal_value_percent": 17}, "PBEsol": {"overlap_of_the_atoms'_spins": 0.91, "shells_with_the_same_sign_of_a": "8 of 8", "same_strongest_shell": true, "mean_change_in_the_largest_principal_value_percent": 13}}, "host_crystal": {"space_group": "P2_1/c", "primitive_cell_Å": ["5.1136 0.0000 -0.0068", "0.0000 5.1816 0.0000", "-0.8647 0.0000 5.2237"], "supercell_matrix": [[-1, 2, -1], [1, 2, 1], [2, -1, -1]], "nearest_image_Å": 12.4}, "run_times": ["a rough start in PBEsol or PBEsol+U, an HSE06 relaxation, and the couplings in HSE06 and then in the three other methods, in VASP (144 atoms): 8,219 s on 16 vCPUs (AMD EPYC)."]}